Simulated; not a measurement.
{"formula": "In2CrF5", "space_group": "C2/m", "property": "magnetic ordering temperature, exchange couplings and magnons", "method": {"name": "r²SCAN+U+rVV10 (U = 1 eV on Cr) fit to collinear orders' energies, with a classical Monte Carlo", "program": "The DFT code and UppASD 6.0.2", "known_error": "On oxides and fluorides with a U it was mostly too low, and came within a quarter of the measured ordering temperature for 7 of 9 in our first test but only 1 of 11 in a second, where it gave 0.1 to 2 times the measured one, and it was far too high for a ferromagnetic iodide."}, "notes": ["These values belong to the calculated collinear order, which may well not be the real one, and another order would have others.", "The couplings are from the energies of collinear orders, with the relaxed crystal held. 17 runs were made, in cells of up to 32 atoms. The k-meshes have 18 to 36 points.", "The model leaves out anisotropy, which can hold a collinear order against a small gain.", "The Curie–Weiss temperature is much rougher than an ordering temperature, and can have the wrong sign where couplings compete.", "A coupling's neighbours are the number of such pairs that an atom of its first site has, on average.", "With the same couplings, quantum spins S would have mean-field and Curie–Weiss temperatures (S + 1)/S times as large as these classical ones.", "With a U the couplings and magnons may still be too strong. Classical spins order too low, which can hide that in the temperature.", "The remaining notes are on the crystal's structure and ground state.", "In our tests on five chlorides and bromides, the gap in r²SCAN with a U was up to 1.5 eV too narrow. We have tested no fluoride, whose gap may be several eV too narrow.", "r²SCAN+U+rVV10 can choose the wrong magnetic order, or give one to a crystal that really has none."], "caution": "Some of these results are doubtful; see the notes after them.", "values": {"neel_temperature_K": null, "mean_field_temperature_K": null, "curie_weiss_temperature_K": -65, "model_keeps_the_order": false, "magnon_bandwidth_meV": null, "mean_spins_with_what_they_induce_μB": {"Cr": 3.0}, "chief_couplings": [{"pair": "Cr–Cr", "distance_Å": 3.86, "neighbours": 2, "spins": "opposed", "J_meV": -8.4}, {"pair": "Cr–Cr", "distance_Å": 6.26, "neighbours": 2, "spins": "opposed", "J_meV": 0.04}, {"pair": "Cr–Cr", "distance_Å": 6.55, "neighbours": 2, "spins": "opposed", "J_meV": -0.04}, {"pair": "Cr–Cr", "distance_Å": 6.82, "neighbours": 2, "spins": "opposed", "J_meV": 0.04}]}, "structure": {"cell": {"a": 10.682, "b": 6.545, "c": 3.861, "beta": 100.71}, "sites": [["In", "4i", 0.3352, 0, 0.3159], ["Cr", "2a", 0, 0, 0], ["F", "2c", 0, 0, 0.5], ["F", "8j", 0.1317, 0.2001, 0.071]], "relaxed_in": "r²SCAN+U+rVV10 (U = 1 eV on Cr)", "starting_structure": "a calculated one from the Alexandria database"}, "ground_state": {"method": "r²SCAN+U+rVV10", "program": "dft", "energy_above_hull_meV_per_atom": 48, "magnetic_order": "antiferromagnetic"}, "notes_on_the_results": {"notes": ["They are fitted to E = −Σ J e·e over pairs of unit vectors, so a positive J favours parallel spins. There are 7 couplings, out to 7.6 Å, which take in those of longer bonds. Of the couplings, 3 are too small to tell from none, and taken as none. The fit has no separate term for one bond within that reach, at 7.60 Å, so its coupling is either missing or taken in by others. The fit misses the energies by 0.06 meV per spin, where those energies span 17 meV per spin.", "All of one atom's couplings add up to: Cr +16.7 meV. In such a sum each counts as positive where it favours this order. In the model, parallel spins lie 17 meV per spin above this order, with the structure held.", "Cooled in UppASD, the model ends in another collinear order, 0.16 meV per spin below this order. That gain is 1.8% of the cooled state's energy. In that state the Cr–Cr pairs at 6.26 Å that are opposed in this order have a mean cosine of +1.00, and the Cr–Cr pairs at 6.82 Å that are opposed in this order have a mean cosine of +1.00.", "In a classical Monte Carlo (UppASD) the cooled state orders at 11 K, against 66 K in mean field. Since that state isn't the collinear order that was calculated, neither of its temperatures is given as a value. Its couplings of over a twentieth of the strongest join the spins only into chains. The Monte Carlo's figure then rests on what little holds the order together, and on the shape of the sample that was simulated, so it isn't given as a value. Whether and where the real crystal orders would also depend on quantum fluctuations and on the anisotropy, which is left out.", "The remaining notes are on the crystal's structure and ground state.", "Another structure of this formula, one built by analogy with a form of In₂VF₅, in space group P-1, lies 34 meV per atom below the crystal."]}, "run_times": {"this_property": ["r²SCAN+U+rVV10 single point, 17 runs (spin-polarised): from 7 s (16 atoms, 36 k-points) to 19 s (32 atoms, 24 k-points) on 16 vCPUs, summing to 3.4 min.", "UppASD, classical Heisenberg Monte Carlo temperature scan with the model's ground state (2 spins and 8 couplings per cell, supercells of some thousands of spins): 66 s on 16 vCPUs (AMD EPYC).", "Together these used 72 vCPU-minutes."]}}